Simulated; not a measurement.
{"series": "Wet etching by HCl, with 3 further water molecules: Ge–OGe(OH)₃, with OH or F on the centre", "what_changes": "the number of F groups on the centre", "about": "These values are gathered from the members' own records, and the series may have further members that aren't given here. A pair of members is compared in the methods that have both. The methods disagree on it if two put it in opposite orders, each by more than any stated margin, and it's otherwise too close to tell if one is within that margin. Signs are counted likewise. A percentage is null where the mean size is within the margin. Agreement between methods doesn't show that they're right.", "quantities": [{"quantity": "the free-energy barrier at 25 °C, in kJ/mol, as the largest rise from the separate reactants, their complex or an intermediate", "methods_and_checks": ["Each cluster is a free molecule, whose name gives the bond that breaks after a dash, or as atoms 1 and 2 of its SMILES, and one step's rate isn't a film's etch rate. The functionals' values are def2-TZVPD single points by PySCF 2.15.1, in SMD water unless another continuum is named, on B3LYP-D4's structures, which a learned potential proposed, and with B3LYP-D4's vibrations. Any CCSD(T) is Psi4 1.11's DLPNO, with MP2's correction to the basis limit and ωB97M-V's solvation. The separate reactants are the cluster alone, and the etchant with its waters, each at 1 mol/L but for water, which is pure. Every method's barrier is along the path whose top is the lowest found by ωB97M-V, though it may start from a minimum beside that path, and every method's highest free energy is on that same path, which needn't be the lowest by the other methods. These calculations missed their check against measurements. ωB97M-V's barriers are 13 kJ/mol (17%) off on average for molecules in water, and order 49 of 53 clearly different pairs rightly, but its differences are about as far off as the measured ones are large. Against films' etch rates it's 27 kJ/mol (30%) off for Si, Ge and their compounds, and 44 (54%) too low for metals' oxides. It orders only 24 of 35 clear pairs of films rightly, and wrongly makes nitride faster than silica in dilute HF, and Ge slower than Si in H₂O₂.", "The etchant's parts start together, and the cost of bringing them together from a dilute bath is left out."], "members": [{"member": "Ge(OH)₃–OGe(OH)₃", "note": "Associative. Its zero leaves out the coming together of Cl⁻ and H₃O⁺ from a dilute bath, whose free energy is +22 kJ/mol by ωB97M-V at 1 mol/L, from three waters round each.", "ωB97M-V": 20.6, "PBE0-D3(BJ)": 26.8, "r²SCAN-D4": 24.4, "LC-ωPBE-D3(BJ)": 28.5, "ωB97M-V in C-PCM": 20.2}, {"member": "Ge(OH)₂F–OGe(OH)₃", "note": "Associative. Its zero leaves out the coming together of Cl⁻ and H₃O⁺ from a dilute bath, whose free energy is +22 kJ/mol by ωB97M-V at 1 mol/L, from three waters round each.", "ωB97M-V": 25.6, "PBE0-D3(BJ)": 28.8, "r²SCAN-D4": 31.2, "LC-ωPBE-D3(BJ)": 32.9, "ωB97M-V in C-PCM": 23.4}, {"member": "Ge(OH)F₂–OGe(OH)₃", "note": "Associative. Its zero leaves out the coming together of Cl⁻ and H₃O⁺ from a dilute bath, whose free energy is +22 kJ/mol by ωB97M-V at 1 mol/L, from three waters round each.", "ωB97M-V": 25.6, "PBE0-D3(BJ)": 31.5, "r²SCAN-D4": 26.5, "LC-ωPBE-D3(BJ)": 27.2, "ωB97M-V in C-PCM": 23.1}, {"member": "GeF₃–OGe(OH)₃", "note": "Associative. Its zero leaves out the coming together of Cl⁻ and H₃O⁺ from a dilute bath, whose free energy is +22 kJ/mol by ωB97M-V at 1 mol/L, from three waters round each.", "ωB97M-V": 24.8, "PBE0-D3(BJ)": 22.9, "r²SCAN-D4": 22.0, "LC-ωPBE-D3(BJ)": 23.1, "ωB97M-V in C-PCM": 29.1}], "agreement": {"margin": 4.0, "all methods": {"on_each_member's_sign": {"agree": 4, "disagree": 0}, "on_each_pair's_order": {"agree": 0, "disagree": 3, "too_close_to_tell": 3}}, "PBE0-D3(BJ) against ωB97M-V": {"on_each_member's_sign": {"agree": 4, "disagree": 0}, "on_each_pair's_order": {"agree": 1, "disagree": 0, "too_close_to_tell": 5}, "mean_difference": 3.35, "mean_absolute_difference_as_percent_of_the_mean_size": 17.8, "mean_absolute_difference_in_changes_between_members_as_percent_of_their_mean_size": null}, "r²SCAN-D4 against ωB97M-V": {"on_each_member's_sign": {"agree": 4, "disagree": 0}, "on_each_pair's_order": {"agree": 1, "disagree": 0, "too_close_to_tell": 5}, "mean_difference": 1.87, "mean_absolute_difference_as_percent_of_the_mean_size": 13.6, "mean_absolute_difference_in_changes_between_members_as_percent_of_their_mean_size": null}, "LC-ωPBE-D3(BJ) against ωB97M-V": {"on_each_member's_sign": {"agree": 4, "disagree": 0}, "on_each_pair's_order": {"agree": 1, "disagree": 1, "too_close_to_tell": 4}, "mean_difference": 3.77, "mean_absolute_difference_as_percent_of_the_mean_size": 19.2, "mean_absolute_difference_in_changes_between_members_as_percent_of_their_mean_size": null}, "ωB97M-V in C-PCM against ωB97M-V": {"on_each_member's_sign": {"agree": 4, "disagree": 0}, "on_each_pair's_order": {"agree": 1, "disagree": 0, "too_close_to_tell": 5}, "mean_difference": -0.2, "mean_absolute_difference_as_percent_of_the_mean_size": 9.7, "mean_absolute_difference_in_changes_between_members_as_percent_of_their_mean_size": null}}}, {"quantity": "the path's highest free energy above the separate reactants at 25 °C, in kJ/mol", "methods_and_checks": ["Each cluster is a free molecule, whose name gives the bond that breaks after a dash, or as atoms 1 and 2 of its SMILES, and one step's rate isn't a film's etch rate. The functionals' values are def2-TZVPD single points by PySCF 2.15.1, in SMD water unless another continuum is named, on B3LYP-D4's structures, which a learned potential proposed, and with B3LYP-D4's vibrations. Any CCSD(T) is Psi4 1.11's DLPNO, with MP2's correction to the basis limit and ωB97M-V's solvation. The separate reactants are the cluster alone, and the etchant with its waters, each at 1 mol/L but for water, which is pure. Every method's barrier is along the path whose top is the lowest found by ωB97M-V, though it may start from a minimum beside that path, and every method's highest free energy is on that same path, which needn't be the lowest by the other methods. These calculations missed their check against measurements. ωB97M-V's barriers are 13 kJ/mol (17%) off on average for molecules in water, and order 49 of 53 clearly different pairs rightly, but its differences are about as far off as the measured ones are large. Against films' etch rates it's 27 kJ/mol (30%) off for Si, Ge and their compounds, and 44 (54%) too low for metals' oxides. It orders only 24 of 35 clear pairs of films rightly, and wrongly makes nitride faster than silica in dilute HF, and Ge slower than Si in H₂O₂.", "The etchant's parts start together, and the cost of bringing them together from a dilute bath is left out."], "members": [{"member": "Ge(OH)₃–OGe(OH)₃", "ωB97M-V": 20.6, "PBE0-D3(BJ)": 26.3, "r²SCAN-D4": 24.2, "LC-ωPBE-D3(BJ)": 28.5, "ωB97M-V in C-PCM": 20.2}, {"member": "Ge(OH)₂F–OGe(OH)₃", "ωB97M-V": 25.6, "PBE0-D3(BJ)": 28.8, "r²SCAN-D4": 27.6, "LC-ωPBE-D3(BJ)": 32.9, "ωB97M-V in C-PCM": 23.4}, {"member": "Ge(OH)F₂–OGe(OH)₃", "ωB97M-V": 14.8, "PBE0-D3(BJ)": 19.2, "r²SCAN-D4": 12.8, "LC-ωPBE-D3(BJ)": 18.4, "ωB97M-V in C-PCM": 21.7}, {"member": "GeF₃–OGe(OH)₃", "ωB97M-V": 13.8, "PBE0-D3(BJ)": 10.6, "r²SCAN-D4": 9.7, "LC-ωPBE-D3(BJ)": 14.7, "ωB97M-V in C-PCM": 19.2}], "agreement": {"margin": 4.0, "all methods": {"on_each_member's_sign": {"agree": 4, "disagree": 0}, "on_each_pair's_order": {"agree": 1, "disagree": 0, "too_close_to_tell": 5}}, "PBE0-D3(BJ) against ωB97M-V": {"on_each_member's_sign": {"agree": 4, "disagree": 0}, "on_each_pair's_order": {"agree": 4, "disagree": 0, "too_close_to_tell": 2}, "mean_difference": 2.52, "mean_absolute_difference_as_percent_of_the_mean_size": 22.1, "mean_absolute_difference_in_changes_between_members_as_percent_of_their_mean_size": 67.7}, "r²SCAN-D4 against ωB97M-V": {"on_each_member's_sign": {"agree": 4, "disagree": 0}, "on_each_pair's_order": {"agree": 4, "disagree": 0, "too_close_to_tell": 2}, "mean_difference": -0.125, "mean_absolute_difference_as_percent_of_the_mean_size": 15.6, "mean_absolute_difference_in_changes_between_members_as_percent_of_their_mean_size": 65.8}, "LC-ωPBE-D3(BJ) against ωB97M-V": {"on_each_member's_sign": {"agree": 4, "disagree": 0}, "on_each_pair's_order": {"agree": 5, "disagree": 0, "too_close_to_tell": 1}, "mean_difference": 4.92, "mean_absolute_difference_as_percent_of_the_mean_size": 26.3, "mean_absolute_difference_in_changes_between_members_as_percent_of_their_mean_size": 60.0}, "ωB97M-V in C-PCM against ωB97M-V": {"on_each_member's_sign": {"agree": 4, "disagree": 0}, "on_each_pair's_order": {"agree": 1, "disagree": 0, "too_close_to_tell": 5}, "mean_difference": 2.42, "mean_absolute_difference_as_percent_of_the_mean_size": 19.9, "mean_absolute_difference_in_changes_between_members_as_percent_of_their_mean_size": 80.3}}}, {"quantity": "the free energy of the whole reaction with the neutral reagent, between separate molecules with no explicit water at 25 °C, in kJ/mol", "methods_and_checks": ["Each cluster is a free molecule, whose name gives the bond that breaks after a dash, or as atoms 1 and 2 of its SMILES, and one step's rate isn't a film's etch rate. The functionals' values are def2-TZVPD single points by PySCF 2.15.1, in SMD water unless another continuum is named, on B3LYP-D4's structures, which a learned potential proposed, and with B3LYP-D4's vibrations. Any CCSD(T) is Psi4 1.11's DLPNO, with MP2's correction to the basis limit and ωB97M-V's solvation. The separate reactants are the cluster alone, and the etchant with its waters, each at 1 mol/L but for water, which is pure.", "Against eight measured equilibria, ωB97M-V's net reactions are 28 kJ/mol (109%) too favourable for the four in which HF replaces a borate's OH, and 6 (47%) off on average for the rest."], "members": [{"member": "Ge(OH)₃–OGe(OH)₃", "ωB97M-V": -33.8, "PBE0-D3(BJ)": -38.5, "r²SCAN-D4": -35.3, "LC-ωPBE-D3(BJ)": -31.8, "CCSD(T)": -31.5, "ωB97M-V in C-PCM": -25.5}, {"member": "Ge(OH)₂F–OGe(OH)₃", "ωB97M-V": -29.1, "PBE0-D3(BJ)": -33.9, "r²SCAN-D4": -30.9, "LC-ωPBE-D3(BJ)": -27.5, "CCSD(T)": -26.7, "ωB97M-V in C-PCM": -21.1}, {"member": "Ge(OH)F₂–OGe(OH)₃", "ωB97M-V": -22.8, "PBE0-D3(BJ)": -26.9, "r²SCAN-D4": -23.9, "LC-ωPBE-D3(BJ)": -21.1, "CCSD(T)": -20.0, "ωB97M-V in C-PCM": -15.7}, {"member": "GeF₃–OGe(OH)₃", "ωB97M-V": -21.3, "PBE0-D3(BJ)": -25.4, "r²SCAN-D4": -22.2, "LC-ωPBE-D3(BJ)": -19.0, "CCSD(T)": -19.0, "ωB97M-V in C-PCM": -17.4}], "agreement": {"margin": 4.0, "all methods": {"on_each_member's_sign": {"agree": 4, "disagree": 0}, "on_each_pair's_order": {"agree": 4, "disagree": 0, "too_close_to_tell": 2}}, "PBE0-D3(BJ) against ωB97M-V": {"on_each_member's_sign": {"agree": 4, "disagree": 0}, "on_each_pair's_order": {"agree": 5, "disagree": 0, "too_close_to_tell": 1}, "mean_difference": -4.42, "mean_absolute_difference_as_percent_of_the_mean_size": 16.5, "mean_absolute_difference_in_changes_between_members_as_percent_of_their_mean_size": 6.2}, "r²SCAN-D4 against ωB97M-V": {"on_each_member's_sign": {"agree": 4, "disagree": 0}, "on_each_pair's_order": {"agree": 5, "disagree": 0, "too_close_to_tell": 1}, "mean_difference": -1.32, "mean_absolute_difference_as_percent_of_the_mean_size": 5.0, "mean_absolute_difference_in_changes_between_members_as_percent_of_their_mean_size": 7.1}, "LC-ωPBE-D3(BJ) against ωB97M-V": {"on_each_member's_sign": {"agree": 4, "disagree": 0}, "on_each_pair's_order": {"agree": 5, "disagree": 0, "too_close_to_tell": 1}, "mean_difference": 1.9, "mean_absolute_difference_as_percent_of_the_mean_size": 7.1, "mean_absolute_difference_in_changes_between_members_as_percent_of_their_mean_size": 5.5}, "CCSD(T) against ωB97M-V": {"on_each_member's_sign": {"agree": 4, "disagree": 0}, "on_each_pair's_order": {"agree": 5, "disagree": 0, "too_close_to_tell": 1}, "mean_difference": 2.45, "mean_absolute_difference_as_percent_of_the_mean_size": 9.2, "mean_absolute_difference_in_changes_between_members_as_percent_of_their_mean_size": 3.7}, "ωB97M-V in C-PCM against ωB97M-V": {"on_each_member's_sign": {"agree": 4, "disagree": 0}, "on_each_pair's_order": {"agree": 4, "disagree": 0, "too_close_to_tell": 2}, "mean_difference": 6.83, "mean_absolute_difference_as_percent_of_the_mean_size": 25.5, "mean_absolute_difference_in_changes_between_members_as_percent_of_their_mean_size": 32.2}}}]}